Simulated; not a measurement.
{"formula": "TaRuPt2", "space_group": "P4/mmm", "property": "Mössbauer parameters", "of": {"nucleus": "99Ru"}, "method": {"name": "r²SCAN", "program": "dft", "known_error": "In our tests its isomer shifts missed 11 measured ones by 0.06 mm/s on average, of a range of 1.9."}, "notes": ["The parameters are for atoms at rest. Velocities are for the γ ray of 89.4 keV. The coupling is eQVzz, for the excited level's tabulated quadrupole moment Q of +231 mb (Stone, IAEA, INDC(NDS)-0833, 2021).", "The isomer shift is against Ru metal, from the density at the nucleus by a straight line that is fitted to the measured shifts of 11 sites. Four of those are complex ions, which we calculated in salts of our own choice. We haven't compared this nucleus's calculated couplings with measured ones.", "Spin–orbit coupling is left out, which can move the gradients at and beside Ta and Pt. In our tests it moved some heavy elements' by next to nothing, and Bi's in Bi₂Se₃ by over half."], "values": {"sites": {"Ru": {"isomer_shift_mm_per_s": -0.29, "quadrupole_coupling_mm_per_s": -0.21, "Vzz_1e21_V_per_m2": -2.74, "asymmetry": 0, "Vzz_axis": "along c"}}}, "structure": {"cell": {"a": 3.863, "c": 4.049}, "sites": [["Ta", "1a", 0, 0, 0], ["Ru", "1c", 0.5, 0.5, 0], ["Pt", "2e", 0, 0.5, 0.5]], "relaxed_in": "r²SCAN", "starting_structure": "a calculated one from the Alexandria database"}, "ground_state": {"method": "r²SCAN", "program": "dft", "energy_above_hull_meV_per_atom": 14, "magnetic_order": "none"}, "notes_on_the_results": {"notes": ["By Löwdin's projections, Ru's d orbitals hold 7.40 electrons, and dxy + dx²−y² − (dxz + dyz)/2 − dz² is +0.06, with z along the axis of Vzz. These counts move charge from anions to cations, so they compare only between sites with like neighbours, and to about 0.03 electron. A positive imbalance makes Vzz more positive, but uneven p orbitals, which aren't counted, often outweigh it."]}, "run_times": {"this_property": ["r²SCAN single point with electric field gradients (4 atoms, 16,758 k-points): 14 s on 16 vCPUs (AMD EPYC).", "r²SCAN single point with electric field gradients (4 atoms, 6,300 k-points): 27 s on 4 vCPUs (AMD EPYC).", "r²SCAN single point (4 atoms, 3,528 k-points): 22 s on 4 vCPUs (AMD EPYC).", "Together these used 7.0 vCPU-minutes."]}}